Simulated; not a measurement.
{"formula": "EuMgRuH6", "space_group": "F-43m", "property": "Bader charges", "method": {"name": "r²SCAN, with Bader's analysis of the density", "program": "our DFT code", "known_error": "In our tests on over 100 crystals, our DFT code's and VASP's mean charges of an element differed by 0.01 e in the median, and by about 0.3 e at most, in perchlorates, where our DFT code's match a calculation with all the electrons."}, "notes": ["A Bader charge is not an oxidation state: in a salt it's usually smaller, and in an alloy it also counts how the atoms share the space.", "Our own script averages the atoms' charges, and gives any maximum of the density on a bond between two like atoms of a non-metal or metalloid to those atoms.", "The remaining notes are on the crystal's structure and ground state.", "r²SCAN can make the volume of a compound of divalent Eu 5% too small.", "r²SCAN puts europium's filled 4f states too high, so the real gap may be much wider than r²SCAN's.", "r²SCAN can choose the wrong magnetic order, or give one to a crystal that really has none."], "values": {"mean_charges_e": {"Eu": 1.44, "Mg": 1.69, "Ru": -0.14, "H": -0.5}, "mean_basin_volumes_Å3": {"Eu": 17.4, "Mg": 6.6, "Ru": 17.4, "H": 7.8}}, "structure": {"cell": {"a": 7.071}, "sites": [["Eu", "4a", 0, 0, 0], ["Mg", "4b", 0.5, 0.5, 0.5], ["Ru", "4c", 0.25, 0.25, 0.25], ["H", "24g", 0.0093, 0.25, 0.25]], "relaxed_in": "r²SCAN", "starting_structure": "a calculated one, made by putting other elements into a structure from the Materials Project or the Crystallography Open Database and relaxing it with the learned potential PET-OMat"}, "ground_state": {"method": "r²SCAN", "program": "our DFT code", "energy_above_hull_meV_per_atom": 39, "magnetic_order": "ferromagnetic"}, "run_times": {"this_property": ["Our DFT code, r²SCAN single point with Bader charges (9 atoms, 8×8×8 k-mesh, spin-polarised): 28 s on 4 vCPUs (Intel Xeon)."]}}